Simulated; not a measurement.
{"formula": "LiCa3P2H", "space_group": "Pnma", "property": "spin–orbit splittings at the band edges", "method": {"name": "r²SCAN with spin–orbit coupling", "program": "dft", "known_error": "In our tests on 11 semiconductors with no atom heavier than tellurium, r²SCAN's split-off energies were typically 5% under the measured ones (in Carrier and Wei, arXiv:cond-mat/0403409), while its gaps are usually too narrow, and its spin splittings have had only one test against measurement (Sakano et al., arXiv:1205.3005)."}, "notes": ["The bands, and so the gap, were made self-consistent with spin–orbit coupling, with no atom moved.", "The crystal has an inversion, which with time reversal keeps every level twofold, so no band's spins are split.", "Coordinates of k are in the reciprocal axes of the conventional cell.", "The remaining notes are on the crystal's structure and ground state.", "The gap in r²SCAN is typically 20 to 30% too narrow, by our tests."], "values": {"r²SCAN_gap_without_the_coupling_eV": 1.93, "r²SCAN_gap_with_the_coupling_eV": 1.93, "valence_top_at": "Γ", "conduction_bottom_at": "near k = (0, 0.45, 0.19)", "valence_spin_splitting_meV": 0, "valence_spin_splitting_coefficient_α_eV_Å": 0, "conduction_spin_splitting_meV": 0, "conduction_spin_splitting_coefficient_α_eV_Å": 0}, "structure": {"cell": {"a": 11.145, "b": 4.163, "c": 11.678}, "sites": [["Li", "4c", 0.1325, 0.25, 0.1401], ["Ca", "4c", 0.0611, 0.25, 0.3792], ["Ca", "4c", 0.206, 0.25, 0.7015], ["Ca", "4c", 0.3666, 0.25, 0.4395], ["P", "4c", 0.3159, 0.25, 0.0151], ["P", "4c", 0.4794, 0.25, 0.675], ["H", "4c", 0.2396, 0.25, 0.2793]], "relaxed_in": "r²SCAN", "starting_structure": "a guess, made by putting other elements into another crystal's structure, and relaxing or resizing it with learned potentials"}, "ground_state": {"method": "r²SCAN", "program": "dft", "energy_above_hull_meV_per_atom": 0, "magnetic_order": "none"}, "notes_on_the_results": {"notes": ["Without the coupling, neither edge is a threefold level that lies clear of the other bands, so no split-off energy is given."]}, "run_times": {"this_property": ["r²SCAN+SOC single point with band energies (28 atoms, 20 k-points, with a search for the band edges over many further k-points): 31 s on 16 vCPUs (AMD EPYC)."]}}